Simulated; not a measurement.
{"step": "Ir(C2H4)2(Cp)* + O* → Ir(cyclo[CCHCHCHCH])(C2H4)2* + OH*", "covered_by": "O*, 8 in the cell, or 5.0 a nm²", "abbreviations": {"Cp": "cyclopentadienyl, C5H5"}, "face": "Ir(111)", "about": "Part of a network of reactions for the thermal atomic layer deposition of Ir on itself. The slab was cut from the crystal at rev-vdW-DF2's lattice (a = 3.859 Å), and is 11.1 Å thick, with its lowest 67% of atoms held. In rev-vdW-DF2's tests of this slab with Cl, CO and an adatom, a finer k-mesh than the energies' moved an energy of adsorption by up to 0.02 eV (1.0%), a wider cell (where the site was the same) by 0.05 eV (2.3%), and more held layers by 0.06 eV (2.9%), where the percentages are of those energies' mean size.", "method": "Plane-wave PAW DFT in our DFT code. rev-vdW-DF2 made the structures and vibrations, from starts that learned potentials proposed, and r²SCAN+rVV10, optB88-vdW and RPBE are single points on those structures. optB88-vdW is close kin to rev-vdW-DF2, so their agreement shows little. RPBE has no dispersion, so it binds large fragments too weakly, to the slab and to each other. A star marks what is adsorbed. Energies are electronic, with no zero-point energy unless they say so. PET-MAD ran with D3 dispersion. The slab is Ir150, with its lowest 100 atoms held, in a cell of 1.61 nm² by 32.5 Å, with a dipole correction. Its k-mesh is 2×2 shifted for structures and 3×3 shifted for energies, which are extrapolated from a Gaussian smearing of 0.2 eV. Each energy had a search for lower electronic states. rev-vdW-DF2's also tested for a magnet, and the other methods have spin only where it found one. In a bond or a structure the slab's atoms are marked (s) and the layer's (l), and z is from the slab's highest atom under the layer alone. Atoms count as bonded within 1.22 times the sum of their covalent radii plus 0.1 Å, and hollows of different stacking aren't told apart. Wavenumbers are with the slab held still, so by the reduced mass the stretch of a bond to one of its atoms is too low, by up to about half where that atom is much the lighter. The layer is held still too, so the stretch of a heavy atom's bond to one of its light atoms can be several times too low. The layer's copies are spectators, and whatever the equation names is added to them. Every structure has that same count, which stay whole on the slab but are arranged anew, and its energy is taken against the layer alone, as its own search arranged it, which needn't be the lowest way. What is added can squeeze the spectators into the rest of a small cell, which can cost more than on a wide face at this coverage. Only a metal atom that is added, bare or in a complex, may bond to spectators, and not if one of its ligands is their like. Any other bond to one counts as another species, and so as another step. Whether such a layer would form, or last at a process's temperature, isn't tested here. Each reactant and product is at its lowest found, in a cell of its own with the whole layer. But Ir(C2H4)2(Cp)* was sought by landing the free molecule, so a lower form may lie behind a barrier. A path may pass through such a form, and the values still count from the given one.", "the_layer_alone_in_rev-vdW-DF2": {"copies_by_their_bonds": {"O to 3 Ir": 8}}, "search": "The learned potential PET-MAD began 18 scans and 40 guesses with the bonds half made, tried tops in 64 further arrangements of the spectators, and refined the lowest. A further search put DFT's top on the clean face among the spectators. DFT tried only the lowest few paths, and a lower one may exist. Moves between sites, of the spectators too, are taken to be faster than the step.", "known_errors": ["Against 15 barriers of small molecules on Ru, Rh, Ir and NiAl, derived from measurements (three are those of functionals that match molecular beams, one of them RPBE), the mean absolute error was 0.41 eV (46% of the mean size) in rev-vdW-DF2, 0.50 (55%) in r²SCAN+rVV10, 0.35 (39%) in optB88-vdW and 0.16 (18%) in RPBE. On average rev-vdW-DF2 put the 7 from the gas 0.56 eV (77%) too low, the 5 splittings on the surface 0.29 eV (31%) too low and the 3 recombinations 0.28 eV (22%) too high. In rev-vdW-DF2, 29 differences between them of over 0.2 eV (0.87 on average) were 58% off, and 86% had the right sign. So rev-vdW-DF2 missed our pass mark (0.2 eV and 25%, with differences under 50% off and 85% right in sign). RPBE met it. Trends between faces are barely tested. No measured case had a halogen, a precursor or a large ligand, or was on Mo or a silicide.", "In all 26 whole reactions that were checked against tabulated enthalpies (of metal halides, carbonyls and RuO₄), all four methods put the way from the gaseous precursor to the film too far uphill, by a mean 1.6 to 1.9 eV a molecule (47% to 57% of the mean size). Their spread doesn't show this error, and how it's shared among the steps is unknown.", "That check is of clean faces. Among spectators only two values were checked, water's binding among O on Ru and CO's barrier to burning among O on Rh (with 0.44 of a layer, against the measured 0.5), and the mean absolute error was 0.18 eV (20% of the mean size) in rev-vdW-DF2, 0.33 (37%) in r²SCAN+rVV10, 0.18 (21%) in optB88-vdW and 0.27 (30%) in RPBE. These are too few for a pass.", "A lower arrangement may exist. A fragment that is no step's reactant has seldom had such a start.", "Of 161 random states and tops on covered faces, a search twice as long from another seed found one lower by over 0.1 eV for 29 (18%), by 1.12 eV at most, and only a higher one for 25. It found one for 1 of the 2 that had none.", "In 14 random cases with no spin in the narrower cells, VASP's r²SCAN+rVV10 gave the saddles' heights over their two ends within 0.008 eV of this program's on average (1.0% of their mean size), and 0.04 eV at worst."], "outcome": "The top is a saddle that was converged on DFT's forces, with a negative curvature along its mode. DFT relaxations from its two sides gave the structures before and after it. Those could stop at 0.05 eV/Å, so either may be a shelf and no true minimum.", "top_above_the_reactants_eV": {"covered": {"rev-vdW-DF2": 0.59, "r²SCAN+rVV10": 0.65, "optB88-vdW": 0.62, "RPBE": 0.78, "range": "0.19 eV, 29% of their mean size (0.06 eV without RPBE)"}, "clean": {"rev-vdW-DF2": 0.64, "r²SCAN+rVV10": 0.69, "optB88-vdW": 0.65, "RPBE": 0.6}}, "rise_of_the_top_from_the_clean_face_eV": {"rev-vdW-DF2": 0.26, "r²SCAN+rVV10": 0.25, "optB88-vdW": 0.21, "RPBE": 0.49, "range": "0.28 eV, 93% of their mean size (0.05 eV without RPBE)", "signs": "agree"}, "rates": {"about": "By transition-state theory, at kT/h over the highest in free energy of the top and the two sides, with no tunnelling, diffusion or count of equivalent paths. Where two fragments meet, a constant is per site, and is to be multiplied by both coverages. The adsorbate's atoms vibrate harmonically on a rigid slab, with imaginary modes and those under 50 cm⁻¹ raised to that, which understates the entropy of what is loosely bound. They leave out the layer's own vibrations and the entropy of its arrangements. The products apart have no energy here, so no rise to them is counted.", "°C": [200, 300, 400], "forward": {"rev-vdW-DF2_zero_point_change_to_the_top_eV": -0.16, "rev-vdW-DF2_prefactor_over_the_top_at_300_°C_per_s": "3.9e+12", "log10_rate_constant_per_s": {"rev-vdW-DF2": [8.0, 8.8, 9.4], "r²SCAN+rVV10": [7.3, 8.3, 9.0], "optB88-vdW": [7.7, 8.6, 9.2], "RPBE": [5.9, 7.1, 8.0], "range": [2.1, 1.7, 1.4], "range_without_RPBE": [0.7, 0.5, 0.4]}}}, "in_rev-vdW-DF2": {"apart": {"Ir(C2H4)2(Cp)*": "C to 1 Ir", "O*": "O to 3 Ir"}, "along_the_path": {"before": {"eV_against_the_top_on_the_structures_mesh": -0.33, "parting_C22–H23_Å": 1.18, "forming_H23–O24_Å": 2.19, "bonded": "C to 1 Ir; O to 3 Ir"}, "top": {"eV_against_the_top_on_the_structures_mesh": 0.0, "parting_C22–H23_Å": 1.38, "forming_H23–O24_Å": 1.45, "bonded": "C to 1 Ir; O to 2 Ir"}, "after": {"eV_against_the_top_on_the_structures_mesh": -0.68, "parting_C22–H23_Å": 2.41, "forming_H23–O24_Å": 1.04, "bonded": "C to 1 Ir; O to 2 Ir"}}, "at_the_top": {"bonds_to_the_slab_Å": {"C22–Ir(s)": [2.12], "O24–Ir(s)": [2.02, 2.08]}, "own_bonds_Å": {"Ir1–C2": 2.13, "Ir1–C5": 2.14, "C2–C5": 1.43, "Ir1–C8": 2.13, "Ir1–C11": 2.15, "C8–C11": 1.42, "Ir1–C14": 2.22, "Ir1–C16": 2.32, "C14–C16": 1.42, "Ir1–C18": 2.29, "C16–C18": 1.42, "Ir1–C20": 2.19, "C18–C20": 1.43, "Ir1–C22": 2.26, "C14–C22": 1.48, "C20–C22": 1.48, "C22–H23": 1.38}, "bader_charge_e": -0.29, "bader_charges_e": {"Ir1": 0.61, "C2": -0.1, "C5": -0.09, "C8": -0.09, "C11": -0.09, "C14": -0.1, "C16": -0.05, "C18": -0.05, "C20": -0.11, "C22": -0.25, "O24": -0.81}, "work_function_eV": {"the_layer_alone": 6.11, "with_it": 4.82}, "wavenumbers_cm-1": "1026i 26 29 48 56 73 116 125 152 184 211 227 240 275 310 325 344 403 422 433 520 525 537 562 627 756 767 803 804 806 808 812 836 840 890 906 911 912 963 973 979 988 995 1018 1046 1074 1090 1173 1177 1178 1184 1187 1251 1323 1389 1391 1425 1429 1474 1484 3009 3016 3025 3026 3067 3082 3086 3107 3110 3129 3141 3152", "to_the_nearest_spectators_Å": ["H15–O(l) 2.50", "H9–O(l) 3.14", "C22–O(l) 3.22"], "structure_Å": "Ir1 0.00 0.00 4.11; C2 -1.58 1.41 4.41; H3 -2.47 1.09 3.86; H4 -1.27 2.43 4.19; C5 -1.24 0.81 5.66; H6 -0.68 1.39 6.39; H7 -1.90 0.05 6.09; C8 1.37 1.61 4.34; H9 1.99 1.72 3.45; H10 0.88 2.54 4.66; C11 1.67 0.62 5.30; H12 1.43 0.77 6.36; H13 2.52 -0.05 5.13; C14 -1.22 -1.44 2.94; H15 -2.27 -1.27 2.74; C16 -0.71 -2.20 4.03; H17 -1.31 -2.69 4.80; C18 0.71 -2.17 3.97; H19 1.39 -2.64 4.68; C20 1.09 -1.40 2.83; H21 2.12 -1.22 2.52; C22 -0.11 -0.98 2.08; H23 -0.12 0.39 2.07; O24 -0.10 1.71 1.48; Ir(s) -0.17 -0.96 -0.04; Ir(s) 1.12 1.44 -0.11; Ir(s) -1.53 1.50 -0.01; O(l) -2.97 0.60 1.23; O(l) 3.81 2.98 1.21; O(l) -0.29 -4.09 1.22"}}, "notes": ["Some of the clean face's values are from a cell of another width."], "run_times": ["a search for a fragment's layers with the learned potential PET-MAD (179 atoms): 2,130 s on 16 vCPUs (AMD EPYC).", "anneals by molecular dynamics, and relaxations with a learned potential, and not DFT (158 atoms): 141 s on one shared H100.", "relaxations with a learned potential, and not DFT (158 atoms): 1 s on one shared H100.", "rev-vdW-DF2 relaxation of a slab in our DFT code, 4 runs (158 atoms): 162 to 243 s each on 16 vCPUs (AMD EPYC).", "a run of our DFT code that needed more memory, 3 runs (158 to 182 atoms): 204 to 466 s each on 16 vCPUs (AMD EPYC, Intel Xeon).", "rev-vdW-DF2 single point on a slab in our DFT code, with a search for lower electronic states, 3 runs (158 to 182 atoms): 683 to 967 s each on 32 vCPUs (AMD EPYC).", "a search for a fragment's poses with the learned potential PET-MAD (173 atoms): 1,392 s on 16 vCPUs (AMD EPYC).", "a search for a step's saddles with the learned potential PET-MAD, 3 runs (174 to 182 atoms): 1,704 to 5,764 s each on 16 vCPUs (AMD EPYC, Intel Xeon).", "a search for a fragment's poses among spectators with the learned potential PET-MAD (181 atoms): 775 s on 16 vCPUs (Intel Xeon).", "rev-vdW-DF2 search for a saddle and its ends in our DFT code, with the learned potential PET-MAD choosing the steps, 4 runs (182 atoms): 2,036 to 25,803 s each on 16 vCPUs (AMD EPYC, Intel Xeon).", "r²SCAN+rVV10 single point on a slab in our DFT code, with a search for lower electronic states, 2 runs (158 to 182 atoms): 733 to 784 s each on 16 vCPUs (AMD EPYC).", "optB88-vdW single point on a slab in our DFT code, with a search for lower electronic states, 2 runs (158 to 182 atoms): 217 to 276 s each on 16 vCPUs (AMD EPYC).", "RPBE single point on a slab in our DFT code, with a search for lower electronic states, 2 runs (158 to 182 atoms): 166 to 205 s each on 16 vCPUs (AMD EPYC).", "rev-vdW-DF2 single point on a slab in our DFT code, with a search for lower electronic states (158 atoms): 92 s on 16 vCPUs (AMD EPYC).", "rev-vdW-DF2 relaxation of a held top in our DFT code, with the learned potential PET-MAD choosing the steps (182 atoms): 390 s on 16 vCPUs (Intel Xeon).", "rev-vdW-DF2 force constants of an adsorbate by finite differences in our DFT code, 4 runs (182 atoms): 3,621 to 8,210 s each on 16 vCPUs (Intel Xeon)."]}